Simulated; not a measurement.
{"property": "binding energies and charge levels of a defect pair", "host": "rhombohedral LaAlO₃", "formula": "LaAlO3", "space_group": "R-3c", "defect": "a vacancy of O next to an interstitial H", "symbol": "v_O–H_i", "method": "The defects' values and the gaps are calculated by DFT, and not measured. The main ones are the hybrid HSE06's, with PBE0's and r²SCAN's beside them where those were obtained. The program is the DFT code, a plane-wave PAW code, at 420 eV, with one mean-value k-point in each supercell. In every functional the cell is held at r²SCAN's lattice, and the host's sites and the distances between them are r²SCAN's. At each charge r²SCAN relaxed many starts in the small cell (sites, bonds made or broken, spins and random moves), and the best of those in the main cell. HSE06 then relaxed the best few at the charges that might be stable, with further starts where a carrier might settle on one atom. PBE0, whose gap is wider, relaxed HSE06's lowest states again. Charged cells have Kumagai and Oba's correction (Phys. Rev. B 89, 195205), by our own code, with the static permittivity. Band edges are the perfect crystal's in the same functional, a hybrid's from a coarse mesh plus r²SCAN's change to a fine one, and they aren't shifted to the measured gap. A hybrid's band edges have the atoms where its own relaxed perfect supercell has them. As a check of the size, r²SCAN's lowest structures were relaxed again in the large cell. There is no spin–orbit coupling, dispersion term or vibrational energy. Each run's spin is collinear and fixed. Open shells with no net spin were tried only on dangling bonds in a covalent crystal, or where some moments had turned over by themselves. Holes on separate anions were mostly tried only with parallel spins, so their net spin is undecided.", "known_error": "Against 60 measured levels of pairs, most of them in Si and none a deep one in an oxide, this method's HSE06 missed by 0.09 eV on average and by at most 0.42, so close levels or spins may be in the wrong order, and 14 of the 60 came out metastable or at or beyond a band's edge. Against 18 measured binding energies HSE06 missed by 0.21 eV on average and by at most 0.74, nearly always binding too strongly. Other functionals' values weren't checked against measurements. Levels in wide-gap oxides and nitrides are probably less sure, since they move with the share of exact exchange. The large cell moved about 95% of r²SCAN's levels and bindings by 0.09 eV or less, though it tends to move a layered host's further. Searching 61 defects again, with three times the random moves, found a lower state in HSE06 for 5 of them, by 0.2 to 0.5 eV, and at 7 of 183 stable charges.", "definitions": "The two parts are nearest neighbours of their kinds of site, and an interstitial lies beside its partner or on an atom beside it. A binding energy is the separate parts' energy less the pair's, so it's positive where they attract. At a fixed charge the parts share it in the cheapest way that their counted states allow, which may leave a hole (h⁺) or an electron (e⁻) to the crystal. At a given Fermi level each has its own stable charge, and electrons come and go at that level. A neutral defect is the lowest of its neutral state and its charged ones with their carriers given to the crystal, at the band's edge or self-trapped. Each charge has the lowest sites, shape and spin that were found for it, so a level may join states on unlike sites. Levels are thermodynamic. Stable charges, structures and unlabelled values are HSE06's. A level at or just beyond an edge is of a localised state, and may lie inside the real gap, above all where HSE06's is too narrow. Another functional's values are for the same charges, from its own valence band, and may lie outside its own gap. They're left out where no such state was obtained in it, or its lowest isn't counted. A state isn't counted if a carrier has over 30% of its weight spread on the far half of the atoms, so shallow, hydrogen-like levels are missing, and such a donor or acceptor shows as charged across the gap. Nor is one in which the host breaks down at an extreme charge, by joining its anions with more holes than the parts bring or by further atoms leaving their sites, though most that have a milder charge's shape do count, as do most pairs with v_O at +2. Such states weren't searched in full. A state's energy is its cell's less the perfect cell's, with its electrons exchanged at the valence band's top and no reservoir for its atoms. Its nearest atoms are in Å from its middle. An atom's moment is the spin in its share of the cell, which can be a neighbour's dangling bond's. A small v is a vacancy.", "band_gap_eV": {"HSE06": 5.46, "PBE0": 6.2, "r2SCAN": 4.4}, "binding_energies": {"at_fixed_charge": [{"reaction": "v_O(+2) + H_i(+1) → v_O–H_i(+3)", "binding_eV": {"HSE06": -0.13, "PBE0": -0.13, "r2SCAN": -0.14, "r2SCAN_in_the_large_cell": -0.11}}, {"reaction": "v_O(0) + H_i(+1) → v_O–H_i(+1)", "binding_eV": {"HSE06": 3.7, "PBE0": 3.7, "r2SCAN": 3.83, "r2SCAN_in_the_large_cell": 3.83}}], "by_fermi_level_in_HSE06": [{"fermi_level": "the valence band's top", "reaction": "v_O(+2) + H_i(+1) → v_O–H_i(+3)", "binding_eV": {"HSE06": -0.13}}, {"fermi_level": "mid-gap", "reaction": "v_O(+2) + H_i(+1) + 2 e⁻ → v_O–H_i(+1)", "binding_eV": {"HSE06": 1.71}}, {"fermi_level": "the conduction band's bottom", "reaction": "v_O(0) + H_i(-1) → v_O–H_i(+1) + 2 e⁻", "binding_eV": {"HSE06": 1.37}}], "between_neutral_defects_in_HSE06": {"binding_eV": {"HSE06": 3.58}, "with_their_carriers_in_the_crystal": ["v_O–H_i(+1)"]}}, "stable_charges_in_HSE06": [3, 1], "charge_transition_levels": [{"transition": "(+3/+1)", "above_valence_band_eV": {"HSE06": 1.81, "PBE0": 2.19, "r2SCAN": 0.97, "r2SCAN_in_the_large_cell": 0.99}, "below_conduction_band_in_HSE06_eV": 3.66}], "levels_of_metastable_charges_between": [{"transition": "(+3/+2)", "above_valence_band_eV": {"HSE06": 3.48, "r2SCAN": 2.68}, "below_conduction_band_in_HSE06_eV": 1.98}, {"transition": "(+2/+1)", "above_valence_band_eV": {"HSE06": 0.13, "r2SCAN": -0.74}, "below_conduction_band_in_HSE06_eV": 5.33}], "parts_alone": {"v_O": {"stable_charges_in_HSE06": [2, 1, 0], "charge_transition_levels": [{"transition": "(+2/+1)", "above_valence_band_eV": {"HSE06": 3.53, "PBE0": 3.91, "r2SCAN": 2.73, "r2SCAN_in_the_large_cell": 2.75}, "below_conduction_band_in_HSE06_eV": 1.94}, {"transition": "(+1/0)", "above_valence_band_eV": {"HSE06": 3.92, "PBE0": 4.3, "r2SCAN": 3.17, "r2SCAN_in_the_large_cell": 3.17}, "below_conduction_band_in_HSE06_eV": 1.54}]}, "H_i": {"stable_charges_in_HSE06": [1, -1], "charge_transition_levels": [{"transition": "(+1/-1)", "above_valence_band_eV": {"HSE06": 4.3, "PBE0": 4.69, "r2SCAN": 3.44, "r2SCAN_in_the_large_cell": 3.45}, "below_conduction_band_in_HSE06_eV": 1.16}], "levels_of_metastable_charges_between": [{"transition": "(+1/0)", "above_valence_band_eV": {"HSE06": 5.34, "r2SCAN": 4.36}, "below_conduction_band_in_HSE06_eV": 0.12}, {"transition": "(0/-1)", "above_valence_band_eV": {"HSE06": 3.26, "r2SCAN": 2.52}, "below_conduction_band_in_HSE06_eV": 2.21}]}}, "states": [{"method": "HSE06", "charge": 3, "stable_for_fermi_levels_eV": [0.0, 1.81], "net_spin_μB": 0, "structure": "One H lies between the sites, with 1 O at 0.97 Å. A 6-fold site of O is empty, 3.12 Å from the H.", "energy_eV": {"HSE06": 546.269}, "of_which_Kumagai_Oba_correction_eV": 0.45, "nearest_atoms": ["H -1.15 -0.68 0.80", "O -1.86 -0.90 1.44", "O -0.41 -1.29 -0.65", "Al -1.72 -2.54 0.25", "Al 0.94 -1.01 -1.96", "Al 0.95 2.35 0.40", "O -0.25 1.16 1.23", "Al -1.69 0.74 2.51", "La -1.83 0.79 -0.92", "La 1.13 -0.95 1.51", "O 2.36 1.42 1.21", "O 2.20 -1.60 -0.71", "O 2.35 -0.16 -2.85", "O -0.23 0.11 -2.87", "O 2.20 3.01 -0.83", "O -0.38 2.78 -0.83", "O -0.28 -3.09 1.35", "La 3.79 0.69 -0.82", "O -3.11 -1.76 -0.77", "La 1.01 2.30 -3.08", "O -0.44 -0.21 3.58", "O -2.94 1.57 1.36", "O -2.95 -3.38 1.35", "La -4.46 -0.87 1.37", "La -1.69 -2.45 3.62", "O -3.11 0.08 3.56"], "next_state_found": {"method": "HSE06", "higher_by_eV": {"HSE06": 0.03}, "net_spin_μB": 0, "structure": "One H lies between the sites, with 1 O at 0.97 Å. A 6-fold site of O is empty, 2.85 Å from the H."}}, {"method": "HSE06", "charge": 2, "stable_for_fermi_levels_eV": null, "net_spin_μB": 1, "structure": "One H lies between the sites, with 1 O at 0.97 Å. A 6-fold site of O is empty, 3.15 Å from the H. Its largest moments, in μB, are 0.19 on Al, 0.18 on Al and 0.12 on La.", "energy_eV": {"HSE06": 549.75}, "of_which_Kumagai_Oba_correction_eV": 0.184}, {"method": "HSE06", "charge": 1, "stable_for_fermi_levels_eV": [1.81, 5.46], "net_spin_μB": 0, "structure": "One H lies on a 6-fold site of O, with 2 Al at 2.00 Å.", "energy_eV": {"HSE06": 549.884}, "of_which_Kumagai_Oba_correction_eV": 0.025, "nearest_atoms": ["H -0.01 -0.01 0.00", "Al -1.31 0.98 -1.15", "Al 1.51 -0.65 1.14", "La -1.27 -2.21 0.00", "O 0.21 1.52 -2.12", "O 1.21 0.93 2.12", "O -1.38 -0.62 -2.14", "O 0.16 -1.51 2.14", "O 2.61 0.30 -0.04", "O -1.05 2.41 0.04", "O -2.63 0.29 0.00", "O 1.56 -2.14 -0.01", "La -1.28 0.94 2.22", "La 1.45 -0.64 -2.22", "La 1.45 2.50 0.00"]}], "search": {"charges_tried": [-1, 0, 1, 2, 3], "r2SCAN_relaxations_in_the_small_cell": 295, "r2SCAN_relaxations_in_the_main_cell": 23, "HSE06_relaxations": 5}, "host_crystal": {"lattice": "relaxed in r²SCAN", "primitive_cell_Å": ["-2.6840 1.5496 4.3700", "-2.6840 -1.5496 -4.3700", "0.0000 -3.0992 4.3700"], "atoms_Å": ["La -2.6840 -1.5496 -1.0925", "La -2.6840 -1.5496 5.4625", "Al 0.0000 0.0000 0.0000", "Al -2.6840 -1.5496 2.1850", "O -2.8458 0.0000 3.2775", "O -2.5221 -3.0992 1.0925", "O -3.9450 -2.4646 3.2775", "O -1.4229 -0.6346 1.0925", "O -1.2610 -2.1842 3.2775", "O -4.1069 -0.9150 1.0925"], "static_permittivity_in_r2SCAN_xx_yy_zz": [25.7, 25.7, 28.8], "supercells": {"small": {"atoms": 80, "nearest_image_Å": 10.7}, "main": {"atoms": 160, "nearest_image_Å": 13.1, "matrix": [[-1, 1, -1], [-1, 1, 3], [3, 1, -1]], "k_point": [0.23, -0.23, -0.25]}, "large": {"atoms": 330, "nearest_image_Å": 16.1}}}, "notes_on_the_results": {"notes_with_values_in_HSE06_unless_they_name_another_method": ["v_O–H_i(+1) is simply that atom on the vacancy's site."]}, "run_times": ["search of many r²SCAN relaxations, four at a time, in the small cell, 10 runs (79 to 81 atoms): 330 to 1,396 s each on 16 vCPUs (AMD EPYC).", "r²SCAN relaxation, in the main cell, 24 runs: 46 to 343 s each on 8 vCPUs (AMD EPYC).", "HSE06 band edges, in the primitive cell (10 atoms): 12 s on 32 vCPUs (AMD EPYC).", "r²SCAN band edges, in the primitive cell, 2 runs (10 atoms): 6 to 11 s each on 32 vCPUs (AMD EPYC).", "HSE06 relaxation, in the main cell, 6 runs: 6 to 13 s each on one H100.", "r²SCAN relaxation, in the large cell, 3 runs: 5 to 7 s each on one H100.", "PBE0 relaxation, in the main cell, 3 runs: 6 to 9 s each on one H100.", "PBE0 band edges, in the primitive cell (10 atoms): 12 s on 32 vCPUs (AMD EPYC).", "HSE06 band edges, in the primitive cell (10 atoms): 35 s on 16 vCPUs (Intel Xeon).", "PBE0 band edges, in the primitive cell (10 atoms): 26 s on 16 vCPUs (Intel Xeon)."]}